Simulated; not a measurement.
{"formula": "MnSn2F11", "space_group": "C2", "property": "band gap and magnetic moments under pressure", "method": {"name": "r²SCAN+U (U = 1.7 eV on Mn), from cells of slightly less and more volume with the shape and atoms relaxed, at 0 K", "program": "dft", "known_error": "In our tests of r²SCAN on nine mostly stiff crystals without moments, the gap's dE/d ln V was on average 1.0 eV from the measured one and its dE/dP 7 meV per GPa, though a soft crystal's error per GPa can be many times that, and those tests say nothing of a magnet's slopes."}, "notes": ["The slopes leave out spin–orbit coupling, which can change them.", "The remaining notes are on the crystal's structure and ground state.", "In our tests on five chlorides and bromides, the gap in r²SCAN with a U was up to 1.5 eV too narrow. We have tested no fluoride, whose gap may be several eV too narrow.", "r²SCAN+U can choose the wrong magnetic order, or give one to a crystal that really has none."], "caution": "Some of these results are doubtful; see the notes after them.", "structure": {"cell": {"a": 13.084, "b": 7.839, "c": 9.233, "beta": 131.18}, "sites": [["Mn", "2a", 0, 0, 0], ["Mn", "2b", 0, 0.3288, 0.5], ["Sn", "4c", 0.2304, 0.7888, 0.9376], ["Sn", "4c", 0.2494, 0.4886, 0.4442], ["F", "4c", 0.0547, 0.7025, 0.7313], ["F", "4c", 0.0784, 0.4929, 0.1918], ["F", "4c", 0.0906, 0.0059, 0.2569], ["F", "4c", 0.1064, 0.1267, 0.5224], ["F", "4c", 0.1022, 0.3284, 0.7626], ["F", "4c", 0.1132, 0.1912, 0.0254], ["F", "4c", 0.1396, 0.8472, 0.0481], ["F", "4c", 0.1434, 0.465, 0.5383], ["F", "4c", 0.1982, 0.8578, 0.6933], ["F", "4c", 0.2147, 0.7411, 0.467], ["F", "4c", 0.2522, 0.5464, 0.0527]], "relaxed_in": "r²SCAN+U (U = 1.7 eV on Mn)", "starting_structure": "a calculated one from the Alexandria database"}, "values": {"gap_slope_with_pressure_meV_per_GPa": 5.2, "gap_slope_with_log_volume_eV": -0.22, "least_direct_gap_slope_with_log_volume_eV": -0.22, "log_moment_slope_with_log_volume": 0.0, "hydrostatic_bulk_modulus_GPa": 43.3}, "ground_state": {"method": "r²SCAN+U", "program": "dft", "energy_above_hull_meV_per_atom": 67, "band_gap_eV": 1.3, "band_gap_with_spin_orbit_eV": 1.3, "magnetic_order": "ferromagnetic"}, "notes_on_the_results": {"notes": ["With 2% less and more volume (steps of 0.02 in ln V), and the shape and atoms relaxed, in the same magnetic order, the pressure changes by +0.87 and −0.86 GPa, which is a bulk modulus of 43.3 GPa. Each 1% of volume changes a by 0.33%, b by 0.15% and c by 0.55%, and the angles too.", "The r²SCAN+U gap changes by +5 meV when squeezed and by −4 meV when stretched, so dE/d ln V is −0.22 eV and dE/dP is 5.2 meV per GPa.", "The gap stays direct, so the least direct gap has nearly the same slope.", "The integral of the spin density's size, which is 0.30 μB per atom, changes by +0.01% when squeezed and by 0.00% when stretched, so d ln m/d ln V is 0.00. The net moment doesn't change.", "A small strain leads to a lower energy, so the structure may be unstable, and these results are for it with its symmetry kept.", "A slope of under 1 eV in the volume is within the method's error, so even its sign is unsure."]}, "run_times": {"this_property": ["r²SCAN+U relaxation in a fixed cell, 9 runs (28 atoms, 108 k-points, spin-polarised): from 70 s (2 steps) to 2.6 min (6 steps) on 16 vCPUs (AMD EPYC), summing to 18 min.", "r²SCAN+U single point with band energies, 3 runs (28 atoms, 108 k-points, spin-polarised): from 51 s to 77 s (both of those: bands at 47 k-points) on 16 vCPUs (AMD EPYC), summing to 3.2 min.", "Together these used 5.7 vCPU-hours."]}}